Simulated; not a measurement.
{"formula": "Lu4Hf3O12", "space_group": "P-1", "property": "lattice thermal conductivity", "of": {"temperature_K": 600}, "method": {"name": "the phonons' Boltzmann equation with three-phonon, four-phonon and isotope scattering, and wave-like tunnelling between branches, on forces from r²SCAN", "program": "The DFT code, phono3py 4.13 and FourPhonon 1.3, with our own scripts for the force constants", "known_error": "In our test of r²SCAN near 300 K on 7 crystals with such strongly damped phonons, it was typically a factor of 1.4 from the measured value, and mostly too low."}, "notes": ["The crystal is taken as perfectly ordered, and any mixing of its elements on one kind of site, as in a solid solution, would usually lower the conductivity, and greatly if their masses differ widely.", "The conductivity is a mean over directions, for the perfect lattice as it is at 0 K, whether or not that survives to this temperature.", "The force constants were fitted to the forces in 142 randomly displaced supercells, with Born charges found by perturbation theory with r²SCAN.", "The strongest bonds set the cubic forces' share, which says little of a loosely held atom.", "The carriers' medians are weighted by the heat that each mode carries, and that of the free path needn't be the product of the other two. These medians follow whichever modes still carry the heat, so more scattering can raise them.", "Branches are counted from the lowest at each wavevector.", "The phonons' mesh has 343 wavevectors, and a listed mode's share of the heat is that of all its equivalent wavevectors together. The modes nearest Γ also stand for the longer waves that the mesh misses, so their shares, and those of the lowest frequencies, depend on the mesh.", "Tunnelling between branches is in the conductivity, and is left out of the shares of the heat and of the medians.", "An element's sites are numbered in the order in which the structure lists them.", "Wavevectors q are in the reciprocal axes of the conventional cell.", "The values leave out spin–orbit coupling.", "The remaining notes are on the crystal's structure and ground state.", "The gap in r²SCAN is typically 20 to 30% too narrow, by our tests.", "With spin–orbit coupling a gap in r²SCAN is usually too narrow, so it needn't be nearer the real one than the gap without."], "caution": "Some of these results are doubtful; see the notes after them.", "structure": {"cell": {"a": 6.237, "b": 6.259, "c": 6.438, "alpha": 99.86, "beta": 98.75, "gamma": 99.48}, "sites": [["Lu", "2i", 0.3063, 0.1349, 0.6112], ["Lu", "2i", 0.3882, 0.6986, 0.8662], ["Hf", "1a", 0, 0, 0], ["Hf", "2i", 0.1509, 0.6039, 0.3291], ["O", "2i", 0.0284, 0.6771, 0.8864], ["O", "2i", 0.0822, 0.9185, 0.3075], ["O", "2i", 0.1721, 0.4267, 0.5736], ["O", "2i", 0.3157, 0.0699, 0.941], ["O", "2i", 0.4142, 0.5812, 0.1787], ["O", "2i", 0.4149, 0.8116, 0.5681]], "relaxed_in": "r²SCAN", "starting_structure": "a guess, made by putting other elements into another crystal's structure, and relaxing or resizing it with learned potentials"}, "values": {"conductivity_W_per_m_K": 3.1, "conductivity_by_axis_W_per_m_K": {"a": 3.0, "b": 3.4, "c": 2.7}, "principal_conductivities_W_per_m_K": [2.6, 3.0, 3.5], "isotopically_pure_conductivity_W_per_m_K": 3.1, "conductivity_in_100_nm_grains_W_per_m_K": 2.4, "conductivity_by_axis_within_one_100_nm_grain_W_per_m_K": {"a": 2.3, "b": 2.6, "c": 2.1}, "frequency_below_which_heat_is_carried_in_100_nm_grains_cm-1": {"50%": 63, "90%": 225}, "percent_of_heat_by_the_lowest_three_branches_in_100_nm_grains": 66, "lattice_thermal_diffusivity_mm2_per_s": 1.0, "isochoric_heat_capacity_MJ_per_m3_K": 3.06, "heat_carriers": {"median_free_path_nm": 28, "median_speed_km_per_s": 2.7, "median_lifetime_ps": 8.1, "percent_of_heat_capacity_that_carries_half_the_heat": 0.39}, "frequency_below_which_heat_is_carried_cm-1": {"50%": 51, "90%": 158}, "percent_of_heat_by_frequency_cm-1": {"0 to 50": 47, "50 to 100": 32, "100 to 150": 10, "150 to 200": 3, "200 to 250": 1, "250 to 300": 1, "300 to 350": 1, "over 350": 5}, "percent_of_heat_by_branch": {"1": 21, "2": 32, "3": 22, "4": 2, "5": 2, "6": 1, "7 to 57": 20}, "modes_that_carry_the_most_heat": [{"branch": 3, "at": "q = (0, 1/7, 0)", "equivalent_wavevectors": 2, "frequency_cm-1": 44, "speed_km_per_s": 5.5, "lifetime_ps": 16, "percent_of_heat": 3.6}, {"branch": 1, "at": "q = (0, 0, 1/7)", "equivalent_wavevectors": 2, "frequency_cm-1": 23, "speed_km_per_s": 3.0, "lifetime_ps": 47, "percent_of_heat": 3.1}, {"branch": 2, "at": "q = (1/7, 0, 0)", "equivalent_wavevectors": 2, "frequency_cm-1": 25, "speed_km_per_s": 3.1, "lifetime_ps": 38, "percent_of_heat": 2.9}, {"branch": 1, "at": "q = (0, 1/7, 0)", "equivalent_wavevectors": 2, "frequency_cm-1": 25, "speed_km_per_s": 3.0, "lifetime_ps": 40, "percent_of_heat": 2.8}, {"branch": 3, "at": "q = (1/7, 0, 0)", "equivalent_wavevectors": 2, "frequency_cm-1": 43, "speed_km_per_s": 5.2, "lifetime_ps": 12, "percent_of_heat": 2.6}, {"branch": 2, "at": "q = (0, 1/7, 0)", "equivalent_wavevectors": 2, "frequency_cm-1": 26, "speed_km_per_s": 3.2, "lifetime_ps": 32, "percent_of_heat": 2.6}, {"branch": 2, "at": "q = (1/7, 0, −1/7)", "equivalent_wavevectors": 2, "frequency_cm-1": 32, "speed_km_per_s": 3.1, "lifetime_ps": 35, "percent_of_heat": 2.4}, {"branch": 2, "at": "q = (1/7, −1/7, 0)", "equivalent_wavevectors": 2, "frequency_cm-1": 31, "speed_km_per_s": 3.0, "lifetime_ps": 34, "percent_of_heat": 2.2}], "heat_capacity_weighted_anharmonic_linewidth_percent_of_frequency": 4.7, "cubic_forces_at_classical_thermal_displacements_percent_of_harmonic": 20, "four_phonon_percent_of_heat_carrying_phonons_scattering": 10, "tunnelling_percent_of_conductivity": 22}, "ground_state": {"method": "r²SCAN", "program": "dft", "energy_above_hull_meV_per_atom": 0, "magnetic_order": "none"}, "notes_on_the_results": {"notes": ["The direction of the lowest principal value lies 13° from c.", "The conductivity would be 9% higher without four-phonon scattering, and unchanged in the relaxation-time approximation.", "Our own correction for the longest sound waves, which phono3py's mesh samples poorly, gives 15% of the conductivity.", "The grains' walls are taken to scatter every phonon. The conductivity in grains includes 0.69 W/(m K) of tunnelling, which was calculated again with the walls' scattering added to the modes' widths. The values by axis within one grain include tunnelling.", "Tunnelling isn't calculated again for the mean values without four-phonon scattering and with one isotope of each element, but is held at 0.69 W/(m K).", "By the fitted force constants, the lowest optical mode at Γ is 93 cm⁻¹, with 52% of its kinetic energy on Hf (52% on Hf2) and 41% on Lu (32% on Lu2); and the lowest mode of the waves that double the cell, at q = (1/2, 0, 1/2), is 53 cm⁻¹, with 48% of its kinetic energy on Hf (48% on Hf2), 35% on Lu (23% on Lu2 and 12% on Lu1) and 17% on O. A mode can be low because its atoms are heavy, so these shares needn't show which atom is held most loosely.", "At 600 K its phonons are strongly damped. Heat then also shifts their frequencies, which is left out, and can change the value by a third or more.", "A separate calculation of its harmonic spectrum, by frozen waves, found no imaginary mode at its own wavevectors."]}, "run_times": {"this_property": ["Drawing of randomly displaced supercells: 4 s on 4 vCPUs (Intel Xeon).", "r²SCAN single point, 116 runs: from 14 s (76 atoms, 4 k-points) to 47 s (95 atoms, 9 k-points) on 16 vCPUs, summing to 43 min.", "r²SCAN single point, 30 runs: from 17 s (57 atoms, 4 k-points) to 45 s (95 atoms, 2 k-points) on 4 vCPUs (AMD EPYC), summing to 14 min.", "r²SCAN DFPT permittivity and Born charges with their ground state (19 atoms, 48 k-points, further k-points of its own for the field's response): 25 s on 16 vCPUs (AMD EPYC).", "phono3py and FourPhonon, phonon Boltzmann transport with three-phonon scattering and randomly sampled four-phonon processes, after a fit of force constants to given forces (19 atoms, 343 three-phonon q-points): 18 min on 16 vCPUs (AMD EPYC).", "Together these used 17 vCPU-hours."]}}